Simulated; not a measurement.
{"material": "amorphous SiO₂/largely crystalline HfO₂ with an oxide layer of 75% Mg and 25% Ca", "family": "dipole layers between amorphous silica and largely crystalline hafnia", "design": {"dopant": "Mg", "codopant": "Ca", "share": 25}, "added_cations_1e14_per_cm2": {"Ca": 1.81, "Mg": 5.44}, "method": "Learned potentials made this structure. NEP89 quenched the two films, and PET-MAD relaxed them, and then, with every mass set to 25 u, melted the middle of the stack at 5000 K, held it at 3200 K for 4.5 ps, cooled it to 1400 K in 9 ps and then to 100 K, and relaxed it. r²SCAN at 500 eV (PAW, Γ point, dipole correction) then relaxed it for up to 12 steps, towards 0.12 eV/Å. Atoms tagged 0 stayed where the potentials put them, and those tagged 2 moved as one body. The undoped stacks' and crystalline oxides' values were calculated beforehand in the DFT code, with the same PAW files. A threshold shift is the vacuum step of a blank, which is the same stack with a layer of HfO₂, less this stack's.", "check_against_measurements": "This method missed its check: for six elements, differences between mean shifts were 0.32 V off, where 0.25 was allowed and predicting no change gives 0.44. That supports a large change's direction, and not its size. The other quantities are unchecked. No measured shift was compared for Ca.", "limits": "There is no silicon channel, gate metal or fixed charge, and the layer was put at the interface by hand. The potentials have no explicit long-range electrostatics. PET-MAD's energies favour large dipoles more than r²SCAN's do, so it probably exaggerates differences between layers. The slab's free faces can set its gap. The melt's height is fixed by an assumed volume for each oxide, which the added thickness mostly repeats.", "note": "This is one small glass. Its step scatters from glass to glass by 0.6 to 1.2 V, depending on the layer, so only the mean of many is a prediction. A state's shares are as the DFT code divides it among the atoms, and another division would give other shares.", "zero_of_the_shifts": "The blank only adds HfO₂ to HfO₂, which should shift nothing, yet its vacuum step lies 0.26 ± 0.05 V from that of the stack with no layer, for an unknown cause. So the zero of these shifts is unsure by about that much, and those from the blank were mostly more negative than the measured ones.", "threshold_shift_of_all_cells_V": {"mean": -0.391, "standard_error": 0.074, "cells": 128, "mean_from_the_stack_with_no_layer": -0.126}, "r2SCAN": {"vacuum_step_hafnia_less_silica_eV": -0.641, "slab_gap_eV": 4.448, "highest_filled_state_shares": {"O": 0.94, "Si": 0.0, "Hf": 0.03, "Mg": 0.02, "Ca": 0.01}, "lowest_empty_state_shares": {"O": 0.64, "Si": 0.11, "Hf": 0.09, "Mg": 0.08, "Ca": 0.07}, "threshold_shift_V": -0.782, "largest_force_left_eV_per_angstrom": 0.095, "dopants": {"Ca": {"effective_coordination_number": 4.29, "oxygen_bond_angstrom": 2.3, "share_of_its_oxygens_on_Si": 0.22, "share_of_its_oxygens_on_Hf": 0.78}, "Mg": {"effective_coordination_number": 4.84, "oxygen_bond_angstrom": 2.08, "share_of_its_oxygens_on_Si": 0.38, "share_of_its_oxygens_on_Hf": 0.88}}, "Si_O_Si_bridges": 42, "oxygens_on_one_Si": 12, "O_O_bonds": 0}, "structure_from_the_learned_potentials": {"cell_angstrom": [10.5, 10.5, 28.0], "elements": "O O Si O O O O O O Si Si O Si Si Si O O O Si O O O Si O O O Si Si O O Si O O O Si O Si O O Si O O O O O Si O Si O Si Si O O Si Si Si O O O O O Si O O O O Si Si O O O O Hf Hf O Hf O O Hf O Hf O O Hf Hf O Hf O Hf O O O O O O Hf O O O O O Hf O Hf O O Hf Hf O O Hf O O O O O O O O O Hf O O O O Hf O O Hf Hf Hf O O Hf O Hf Hf O O O O O Hf O Mg O O Mg O O Mg Mg O O O O Mg Ca Ca Mg", "tags": "1000010001111101010001000001111010010001110111011001110010010001001010101112121211112221212222111111221111212121222121221211221211112222222211221111111111111111", "positions_angstrom": [[5.05, 4.039, 10.061], [2.27, 1.735, 8.325], [4.449, 5.534, 6.127], [8.019, 7.15, 5.134], [8.524, 3.012, 6.359], [10.122, 5.532, 10.265], [5.318, 6.712, 5.386], [0.569, 9.319, 8.575], [6.514, 10.289, 7.625], [2.863, 0.762, 9.472], [2.345, 8.239, 11.556], [5.85, 8.627, 9.724], [8.782, 10.138, 15.651], [0.852, 0.182, 11.881], [6.81, 8.898, 8.442], [8.37, 0.474, 17.069], [5.598, 1.404, 5.762], [8.333, 9.051, 9.068], [6.651, 0.181, 6.027], [6.735, 7.722, 7.332], [9.37, 0.597, 7.778], [3.453, 2.818, 11.88], [8.494, 4.187, 7.472], [1.124, 5.967, 8.25], [9.398, 8.479, 6.825], [2.342, 7.92, 7.103], [1.857, 1.486, 6.737], [9.483, 4.01, 10.198], [4.276, 1.336, 10.034], [2.714, 7.296, 12.802], [7.23, 3.399, 12.341], [7.057, 4.287, 8.172], [3.926, 5.089, 12.579], [2.818, 5.676, 6.033], [5.484, 4.293, 8.517], [1.568, 3.898, 13.181], [4.62, 2.615, 6.26], [8.17, 0.663, 5.59], [8.886, 5.684, 7.055], [5.327, 8.802, 11.273], [1.156, 9.137, 12.166], [5.29, 7.342, 12.071], [1.88, 10.378, 6.505], [3.683, 9.105, 11.214], [10.367, 3.07, 11.143], [1.147, 5.929, 9.863], [4.791, 5.529, 7.722], [2.638, 4.268, 12.03], [6.166, 9.855, 12.119], [1.972, 9.331, 7.738], [1.638, 6.504, 6.784], [8.011, 4.084, 11.025], [1.43, 1.126, 13.101], [4.176, 6.63, 13.014], [9.27, 1.555, 6.455], [6.573, 7.714, 5.713], [1.725, 7.369, 10.343], [0.367, 1.914, 6.178], [4.869, 4.063, 5.527], [6.067, 2.386, 11.74], [4.868, 2.918, 7.861], [9.285, 6.987, 6.173], [3.149, 9.836, 8.73], [4.463, 6.604, 14.579], [9.59, 3.572, 8.5], [6.321, 9.27, 5.24], [4.744, 2.639, 10.859], [9.541, 9.507, 8.081], [1.685, 0.626, 10.571], [3.066, 2.214, 5.94], [2.126, 4.84, 10.609], [0.346, 6.641, 5.782], [5.094, 4.506, 18.689], [8.458, 4.646, 18.751], [7.548, 10.289, 14.624], [3.289, 0.748, 21.328], [6.915, 8.654, 18.497], [8.539, 9.84, 20.849], [5.036, 9.8, 18.646], [6.788, 7.435, 22.863], [6.911, 1.979, 17.681], [6.756, 3.288, 19.142], [10.349, 5.204, 19.252], [5.387, 4.909, 15.302], [10.289, 5.996, 21.339], [3.285, 4.622, 22.813], [8.542, 3.331, 22.436], [1.543, 0.757, 17.155], [5.04, 8.583, 22.434], [5.16, 0.844, 17.18], [1.54, 7.112, 21.047], [5.038, 1.866, 21.043], [5.039, 7.114, 21.045], [3.287, 9.872, 22.796], [6.642, 4.28, 13.578], [8.649, 9.645, 18.753], [5.748, 3.448, 16.783], [9.779, 0.489, 12.055], [6.809, 0.578, 19.211], [10.172, 0.328, 15.199], [10.287, 7.434, 22.862], [3.289, 5.995, 21.34], [3.298, 0.531, 19.112], [1.716, 4.548, 18.703], [3.303, 0.649, 15.134], [8.654, 3.169, 17.336], [6.788, 5.998, 21.337], [3.194, 1.971, 16.954], [10.293, 2.181, 22.856], [1.268, 3.302, 17.207], [8.539, 8.586, 22.434], [4.79, 8.599, 16.947], [8.544, 4.59, 20.857], [1.543, 1.866, 21.037], [1.534, 9.838, 20.849], [8.782, 6.138, 17.431], [6.791, 9.878, 22.806], [9.044, 8.644, 16.235], [5.044, 9.839, 20.85], [10.294, 4.624, 22.814], [1.504, 9.852, 18.682], [3.289, 2.178, 22.863], [6.75, 5.824, 19.122], [1.657, 6.03, 17.329], [5.034, 4.588, 20.857], [5.038, 3.331, 22.438], [10.311, 8.475, 18.64], [6.789, 4.625, 22.808], [3.302, 7.284, 17.516], [10.424, 7.184, 16.815], [10.315, 2.424, 13.053], [3.359, 5.804, 19.226], [8.538, 7.115, 21.045], [10.291, 0.747, 21.33], [6.789, 2.184, 22.859], [1.539, 8.582, 22.434], [6.789, 0.749, 21.331], [3.291, 7.432, 22.865], [10.288, 9.876, 22.805], [8.54, 1.866, 21.043], [10.276, 0.492, 19.222], [10.269, 3.117, 14.907], [1.542, 3.33, 22.435], [1.539, 4.586, 20.854], [1.557, 10.194, 15.476], [3.228, 8.546, 19.003], [0.066, 5.981, 15.279], [10.301, 2.011, 16.671], [8.251, 2.321, 13.018], [4.713, 5.8, 17.126], [2.956, 2.127, 13.857], [6.862, 7.017, 17.392], [6.888, 5.967, 15.714], [3.485, 3.277, 18.536], [1.703, 8.576, 16.732], [3.283, 3.376, 15.397], [1.332, 4.375, 15.341], [5.244, 9.913, 15.182], [8.698, 4.764, 15.331], [7.792, 0.297, 12.689]]}, "structure_after_r2SCAN": {"cell_angstrom": [10.5, 10.5, 28.0], "elements": "O O Si O O O O O O Si Si O Si Si Si O O O Si O O O Si O O O Si Si O O Si O O O Si O Si O O Si O O O O O Si O Si O Si Si O O Si Si Si O O O O O Si O O O O Si Si O O O O Hf Hf O Hf O O Hf O Hf O O Hf Hf O Hf O Hf O O O O O O Hf O O O O O Hf O Hf O O Hf Hf O O Hf O O O O O O O O O Hf O O O O Hf O O Hf Hf Hf O O Hf O Hf Hf O O O O O Hf O Mg O O Mg O O Mg Mg O O O O Mg Ca Ca Mg", "tags": "1000010001111101010001000001111010010001110111011001110010010001001010101112121211112221212222111111221111212121222121221211221211112222222211221111111111111111", "positions_angstrom": [[5.156, 4.03, 10.061], [2.27, 1.735, 8.325], [4.449, 5.534, 6.127], [8.019, 7.15, 5.134], [8.524, 3.012, 6.359], [10.233, 5.519, 10.29], [5.318, 6.712, 5.386], [0.569, 9.319, 8.575], [6.514, 10.289, 7.625], [2.937, 0.776, 9.432], [2.394, 8.262, 11.518], [5.877, 8.636, 9.743], [9.209, 10.287, 15.282], [0.961, 0.204, 11.794], [6.81, 8.898, 8.442], [8.865, 0.686, 16.654], [5.598, 1.404, 5.762], [8.333, 9.052, 9.064], [6.651, 0.181, 6.027], [6.735, 7.722, 7.332], [9.37, 0.597, 7.778], [3.7, 2.859, 11.793], [8.494, 4.187, 7.472], [1.124, 5.967, 8.25], [9.398, 8.479, 6.825], [2.342, 7.92, 7.103], [1.857, 1.486, 6.737], [9.614, 3.99, 10.174], [4.383, 1.3, 9.947], [2.736, 7.372, 12.804], [7.386, 3.331, 12.167], [7.057, 4.287, 8.172], [4.06, 5.232, 12.391], [2.818, 5.676, 6.033], [5.484, 4.293, 8.517], [1.831, 3.893, 13.062], [4.62, 2.615, 6.26], [8.17, 0.663, 5.59], [8.886, 5.684, 7.055], [5.363, 8.873, 11.289], [1.192, 9.152, 12.088], [5.351, 7.49, 12.194], [1.88, 10.378, 6.505], [3.724, 9.151, 11.196], [10.498, 3.074, 11.132], [1.24, 5.915, 9.852], [4.791, 5.529, 7.722], [2.848, 4.293, 11.89], [6.195, 9.964, 12.104], [1.972, 9.331, 7.738], [1.638, 6.504, 6.784], [8.121, 4.06, 10.89], [1.679, 1.132, 12.951], [4.186, 6.714, 13.016], [9.27, 1.555, 6.455], [6.573, 7.714, 5.713], [1.825, 7.352, 10.314], [0.367, 1.914, 6.178], [4.869, 4.063, 5.527], [6.316, 2.236, 11.515], [4.868, 2.918, 7.861], [9.285, 6.987, 6.173], [3.149, 9.836, 8.73], [4.361, 6.571, 14.593], [9.59, 3.572, 8.5], [6.321, 9.27, 5.24], [4.933, 2.57, 10.765], [9.541, 9.507, 8.081], [1.766, 0.649, 10.494], [3.066, 2.214, 5.94], [2.269, 4.802, 10.47], [0.346, 6.641, 5.782], [5.618, 4.663, 18.298], [8.942, 4.868, 18.304], [7.932, 10.262, 14.318], [3.81, 0.938, 20.846], [7.407, 8.808, 18.01], [9.06, 10.03, 20.368], [5.582, 9.929, 18.132], [7.308, 7.625, 22.381], [7.415, 2.165, 17.301], [7.251, 3.45, 18.777], [10.872, 5.564, 18.672], [5.695, 4.964, 14.976], [10.809, 6.186, 20.858], [3.806, 4.812, 22.331], [9.063, 3.521, 21.954], [1.903, 0.818, 16.71], [5.561, 8.773, 21.952], [5.674, 1.011, 16.736], [2.061, 7.302, 20.565], [5.558, 2.057, 20.561], [5.56, 7.304, 20.563], [3.808, 10.062, 22.314], [6.651, 4.225, 13.264], [9.166, 9.772, 18.28], [6.33, 3.668, 16.406], [9.902, 0.509, 11.903], [7.321, 0.718, 18.756], [10.494, 0.57, 14.69], [10.808, 7.624, 22.38], [3.81, 6.185, 20.858], [3.767, 0.734, 18.563], [2.257, 4.71, 18.266], [3.689, 0.752, 14.82], [9.149, 3.329, 17.037], [7.309, 6.188, 20.855], [3.605, 1.998, 16.678], [10.814, 2.372, 22.374], [1.739, 3.347, 16.918], [9.06, 8.776, 21.953], [5.347, 8.734, 16.414], [9.065, 4.78, 20.375], [2.064, 2.056, 20.556], [2.055, 10.028, 20.367], [9.112, 6.301, 16.888], [7.312, 10.068, 22.324], [9.648, 8.889, 15.983], [5.565, 10.029, 20.368], [10.814, 4.814, 22.332], [1.992, 9.927, 18.215], [3.81, 2.368, 22.381], [7.26, 6.008, 18.7], [2.235, 6.049, 16.738], [5.555, 4.778, 20.375], [5.559, 3.521, 21.956], [10.836, 8.586, 18.303], [7.31, 4.815, 22.326], [3.834, 7.411, 16.925], [10.921, 7.246, 16.509], [10.511, 2.391, 13.066], [3.84, 5.997, 18.754], [9.058, 7.305, 20.564], [10.812, 0.937, 20.848], [7.31, 2.375, 22.377], [2.06, 8.772, 21.952], [7.31, 0.939, 20.849], [3.812, 7.622, 22.384], [10.809, 10.066, 22.323], [9.061, 2.056, 20.561], [10.755, 0.66, 18.725], [10.554, 3.307, 14.768], [2.062, 3.521, 21.954], [2.06, 4.777, 20.373], [1.912, 10.315, 15.013], [3.768, 8.715, 18.424], [0.45, 6.18, 14.89], [10.707, 2.121, 16.502], [8.425, 2.356, 12.943], [5.35, 6.012, 16.814], [3.232, 2.234, 13.659], [7.193, 7.177, 16.823], [7.167, 6.208, 15.031], [4.004, 3.46, 18.11], [2.136, 8.661, 16.274], [3.78, 3.49, 15.125], [1.727, 4.563, 15.105], [5.653, 10.118, 14.68], [9.05, 5.07, 14.91], [7.982, 0.335, 12.436]]}, "run_times": ["melt and quench of 2 cells with the learned potential PET-MAD, 64 runs (160 atoms): 2,763 to 6,867 s each on 4 vCPUs (AMD EPYC).", "r²SCAN relaxation, 128 runs (160 atoms): 96 to 1,149 s each on 16 vCPUs (AMD EPYC, Intel Xeon).", "HSE06 single point, 4 runs (160 atoms): 396 to 776 s each on 16 vCPUs (AMD EPYC, Intel Xeon)."]}